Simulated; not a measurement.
{"formula": "CaCl2·4H2O", "space_group": "P2_1/c", "property": "Bader charges", "method": {"name": "r²SCAN+rVV10, with Bader's analysis of the density", "program": "our DFT code", "known_error": "In our tests on over 100 crystals, our DFT code's and VASP's mean charges of an element differed by 0.01 e in the median, and by about 0.3 e at most, in perchlorates, where our DFT code's match a calculation with all the electrons."}, "notes": ["A Bader charge is not an oxidation state: in a salt it's usually smaller, and in an alloy it also counts how the atoms share the space.", "Our own script averages the atoms' charges, and gives any maximum of the density on a bond between two like atoms of a non-metal or metalloid to those atoms.", "The remaining notes are on the crystal's structure and ground state.", "Another structure of this formula may hold other molecules, as an isomer does, and then isn't a form of the same compound.", "In a crystal of molecules, the gap in r²SCAN+rVV10 was typically 35 to 45% narrower than by G₀W₀ in our tests."], "caution": "The crystal's structure or ground state is in some doubt; see the notes after the results.", "structure": {"cell": {"a": 6.109, "b": 7.245, "c": 8.765, "beta": 110.63}, "sites": [["Ca", "2a", 0, 0, 0], ["O", "4e", -0.0027, -0.0017, 0.7337], ["O", "4e", 0.2844, 0.2292, 0.0725], ["H", "4e", 0.1092, 0.564, 0.8602], ["H", "4e", 0.1082, 0.5623, 0.1929], ["H", "4e", 0.3902, 0.2385, 0.1854], ["H", "4e", 0.3844, 0.2547, 0.0096], ["Cl", "4e", 0.3244, 0.7219, 0.0802]], "relaxed_in": "r²SCAN+rVV10", "starting_structure": "a calculated one from the Materials Project"}, "values": {"mean_charges_e": {"Ca": 1.66, "O": -1.26, "H": 0.61, "Cl": -0.77}, "mean_basin_volumes_Å3": {"Ca": 12.3, "O": 20.1, "H": 2.2, "Cl": 35.0}}, "ground_state": {"method": "r²SCAN+rVV10", "program": "our DFT code", "energy_above_hull_meV_per_atom": 19, "magnetic_order": "none"}, "notes_on_the_results": {"notes": ["The remaining notes are on the crystal's structure and ground state.", "The crystal lies 19 meV per atom above another structure of this formula, one from the Materials Project in space group P-1."]}, "run_times": {"this_property": ["Our DFT code, r²SCAN+rVV10 single point with Bader charges (30 atoms, 120 k-points): 17 s on 16 vCPUs (AMD EPYC)."]}}